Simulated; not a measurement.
{"formula": "Re5Co2P12", "space_group": "Pnnm", "property": "orbital make-up of the electronic states", "method": {"name": "r²SCAN, with Löwdin's projections of the states", "program": "our DFT code", "known_error": "In our tests on 61 crystals, our DFT code and VASP agreed within 0.05 eV on a centre and 1 point on a share nine times in ten, but another choice of orbitals often changes a share by 10 to 60% of itself, and typically moves a centre by 0.1 eV, or by 0.3 for an early metal's d and 0.7 for a metal's p."}, "notes": ["Our DFT code projects the states on free atoms' orbitals, made orthogonal by Löwdin's method, and our own script averages over energy, so counts and shares are approximate.", "A shell's centre is the mean energy of the middle 80% of its filled states, over all its element's atoms, and its marks are the means around their 10% and 90% points. Its count includes its share of the bonds, so a formally empty shell has one too.", "Energies are from the Fermi level, and states are counted down to −12 eV, or −17 for P 3p. A shell may have gaps between its marks, so its centre is a mean and needn't be a level. Weight in a distant band can pull a mark far out, and the centre too.", "Densities of states are of both spins, and are converged to about 5%, except beside narrow peaks and in dips. Those at the Fermi level are averaged over about 0.1 eV, so beside a steep edge they take in its tail.", "The rest of the states lies in shells that aren't named, such as most elements' outer s, or in no orbital, as between the atoms. Most metals' empty p shells aren't projected on, so their neighbours' counts and shares take in part of that weight.", "These states are calculated without spin–orbit coupling, which would split Re 5d."], "structure": {"cell": {"a": 11.861, "b": 14.83, "c": 3.066}, "sites": [["Re", "2a", 0, 0, 0], ["Re", "4g", 0.181, 0.3993, 0], ["Re", "4g", 0.4232, 0.7586, 0], ["Co", "4g", 0.3677, 0.1554, 0], ["P", "4g", 0.078, 0.7609, 0], ["P", "4g", 0.1546, 0.9, 0], ["P", "4g", 0.2121, 0.5638, 0], ["P", "4g", 0.2238, 0.2428, 0], ["P", "4g", 0.4008, 0.5954, 0], ["P", "4g", 0.4727, 0.9258, 0]], "relaxed_in": "r²SCAN", "starting_structure": "a calculated one from the Materials Project"}, "values": {"filled_shells": {"Re 5d": {"electrons_per_atom": 6.1, "centre_eV": -3.33, "lower_mark_eV": -7.2, "upper_mark_eV": -0.9}, "Co 3d": {"electrons_per_atom": 8.0, "centre_eV": -2.34, "lower_mark_eV": -4.9, "upper_mark_eV": -0.7}, "P 3p": {"electrons_per_atom": 3.4, "centre_eV": -4.49, "lower_mark_eV": -8.7, "upper_mark_eV": -1.6}}, "states_at_the_fermi_level_per_eV_per_atom": 0.24, "mean_states_per_eV_per_atom_in_ranges_from_the_fermi_level": {"−1.5 to 0 eV": 0.49, "−0.3 to 0 eV": 0.31, "0 to 0.3 eV": 0.13, "0 to 1.5 eV": 0.25}, "shares_at_the_fermi_level_percent": {"Re 5d": 41, "P 3p": 31, "Co 3d": 20, "the rest": 7}, "states_at_the_fermi_level_per_eV_per_atom_of_its_element": {"Re 5d": 0.38, "Co 3d": 0.47, "P 3p": 0.12}}, "ground_state": {"method": "r²SCAN", "program": "our DFT code", "energy_above_hull_meV_per_atom": 0, "magnetic_order": "none"}, "notes_on_the_results": {"notes": ["Within 1.5 eV of the Fermi level the density of states, per eV and atom and averaged over about 0.1 eV, is highest (0.91) at −0.70 eV. It stays above half of that from −0.83 to −0.53 eV. Within 1.5 eV of the Fermi level it is lowest (0.13) at +0.20 eV."]}, "run_times": {"this_property": ["Our DFT code, r²SCAN single point with density of states (38 atoms, 108 k-points, 630-point k-mesh for the density of states): 3.1 min on 16 vCPUs (Intel Xeon)."]}}